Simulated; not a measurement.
{"formula": "NaAg2US4", "space_group": "I-4m2", "property": "Bader charges", "method": {"name": "r²SCAN, with Bader's analysis of the density", "program": "our DFT code", "known_error": "In our tests on over 100 crystals, our DFT code's and VASP's mean charges of an element differed by 0.01 e in the median, and by about 0.3 e at most, in perchlorates, where our DFT code's match a calculation with all the electrons."}, "notes": ["A Bader charge is not an oxidation state: in a salt it's usually smaller, and in an alloy it also counts how the atoms share the space.", "Our own script averages the atoms' charges, and gives any maximum of the density on a bond between two like atoms of a non-metal or metalloid to those atoms.", "Electrons between the atoms, as in an electride, count as an atom's unless the density has a maximum there.", "The values leave out spin–orbit coupling.", "The remaining notes are on the crystal's structure and ground state.", "A partly filled 5f shell has several states in r²SCAN, and a calculation can end in one that is up to 0.1 eV per atom above the lowest, with another gap and another ranking of the magnetic orders.", "The ground state's moments on uranium are the spins alone, without the orbital moments that spin–orbit coupling brings. The real moments on uranium, and their order, may be quite different, or they may vanish.", "r²SCAN puts the filled 5f levels of uranium too high and the empty ones too low, which can close a gap.", "r²SCAN can give a metal moments that are too large, or that the real one lacks, and can choose the wrong order."], "caution": "The crystal's structure or ground state is in some doubt; see the notes after the results.", "values": {"mean_charges_e": {"Na": 0.85, "Ag": 0.51, "U": 2.16, "S": -1.01}, "mean_basin_volumes_Å3": {"Na": 8.1, "Ag": 18.9, "U": 18.5, "S": 25.2}}, "structure": {"cell": {"a": 5.416, "c": 11.267}, "sites": [["Na", "2a", 0, 0, 0], ["Ag", "2b", 0, 0, 0.5], ["Ag", "2c", 0, 0.5, 0.25], ["U", "2d", 0, 0.5, 0.75], ["S", "4e", 0, 0, 0.2472], ["S", "4f", 0, 0.5, 0.5235]], "relaxed_in": "r²SCAN", "starting_structure": "a calculated one from the Alexandria database"}, "ground_state": {"method": "r²SCAN", "program": "our DFT code", "energy_above_hull_meV_per_atom": 26, "magnetic_order": "antiferromagnetic", "kind_of_order_is_decided_in_this_method": false}, "notes_on_the_results": {"notes": ["The remaining notes are on the crystal's structure and ground state.", "The magnetic order is undecided, since the lowest states are too close to rank with confidence.", "The ground state's bands, in r²SCAN, touch or overlap only slightly, and that functional can close a real gap.", "Spin–orbit coupling takes the ground state's density of states at the Fermi level from 0.08 to 0.13 per eV per atom."]}, "run_times": {"this_property": ["Our DFT code, r²SCAN single point with Bader charges (16 atoms, 300 k-points, spin-polarised): 20 s on 16 vCPUs (AMD EPYC)."]}}